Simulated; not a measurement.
{"formula": "Bi2S3", "space_group": "Pnma", "property": "point defect", "of": {"defect": "S on Bi's site", "site": ["Bi", "4c", 0.0133, 0.25, 0.1743]}, "method": {"name": "HSE06 supercell at one k-point, with the atoms held where r²SCAN+rVV10 left them after a search in PBEsol, and corrected for its size", "program": "VASP 6.6.1, with our DFT code for the band gap and the permittivities, and pydefect 0.10.1 for the correction", "known_error": "This sort of defect wasn't checked systematically, but donors' levels deeper than 0.1 eV were 0.3 eV from measured ones on average, and anion vacancies' 0.5 eV."}, "notes": ["The remaining notes are on the crystal's structure and ground state.", "Without spin–orbit coupling, the gap in r²SCAN+rVV10 of a compound of Pb, Bi or Po can be far wider than the real one, as it is in PbTe and Bi₂Te₃.", "With spin–orbit coupling a gap in r²SCAN+rVV10 is usually too narrow, so it needn't be nearer the real one than the gap without."], "caution": "Some of these results are doubtful; see the notes after them.", "values": {"host_band_gap_eV": 1.99, "stable_charges": [1, -1], "transition_levels": [{"charges": "+1/-1", "above_valence_band_eV": 1.05, "below_conduction_band_eV": 0.94}]}, "structure": {"cell": {"a": 11.361, "b": 3.987, "c": 11.076}, "sites": [["Bi", "4c", 0.0133, 0.25, 0.1743], ["Bi", "4c", 0.3393, 0.25, 0.9672], ["S", "4c", 0.0491, 0.25, 0.6286], ["S", "4c", 0.2141, 0.25, 0.3067], ["S", "4c", 0.3784, 0.25, 0.5572]], "relaxed_in": "r²SCAN+rVV10", "starting_structure": "a measured one from the Crystallography Open Database"}, "ground_state": {"method": "r²SCAN+rVV10", "program": "our DFT code", "energy_above_hull_meV_per_atom": 0, "magnetic_order": "none"}, "notes_on_the_results": {"notes": ["Charges from +1 to −1 were calculated, in a supercell of 60 atoms whose images lie 11.1 Å apart. There, at one mean-value k-point, away from Γ, VASP relaxed ten defect structures with PBEsol, and then, with r²SCAN+rVV10, the best at each charge that the defect held. A relaxation stops, often at its first step in the second functional, once it is predicted to gain under 4 meV more in the first or 8 meV in the second, and that gain is counted. One that runs out of steps may have up to 50 meV left. The size correction (after Kumagai and Oba) uses a static permittivity of 19 to 95 by axis. Of two sites it is on the one that is lowest at a charge of +1, by 0.04 eV in PBEsol. Its other charges were started only there, and on another site its levels may differ.", "VASP then ran HSE06 on four of the defect's structures and on the perfect cell, with the atoms held. Those are the states that were stable in r²SCAN or might become so, and the hybrid hasn't tested any other charge. The valence-band top is the perfect cell's highest level, moved by r²SCAN's step from its k-point to the true top, and the gap of 2.0 eV is HSE06's by our DFT code. These values leave out spin–orbit coupling, which narrows the ground state's gap by 0.47 eV.", "As the Fermi level rises through the gap, the defect's charge goes from +1 to −1. (+1/−1) lies 1.05 eV above the valence-band top and 0.94 eV below the conduction-band bottom. It takes more than one electron at once (negative U), and there the charge 0 lies 0.29 eV higher.", "Counting from the valence-band top, the study from r²SCAN+rVV10's energies, in the same gap, has (+1/−1) at 0.95 eV.", "At a charge of +1, it has 3 S at 2.07 to 2.10 Å, where Bi had 6 S at 2.68 to 3.04 Å, and lies 0.7 Å off the site. At a charge of −1, it has 2 S at 2.06 to 2.09 Å, where Bi had 6 S at 2.68 to 3.04 Å, and lies 1.2 Å off the site.", "Places off the site weren't searched at a charge of +1, and so small an ion may lie lower at one. Only the nearest neighbours are listed, so longer bonds may be left out.", "The remaining notes are on the crystal's structure and ground state.", "Only estimates put some other structures of this formula higher, so one may still be lower. They rest partly on a stored DFT result in ABINIT's r²SCAN, shifted by a fit to the scale of our DFT code's r²SCAN+rVV10, and partly on a structure that a learned potential relaxed, and DFT didn't."]}, "run_times": {"this_property": ["Our DFT code, r²SCAN single point, 2 runs (20 atoms): 8 s (20 k-points) and 15 s (90 k-points) on 4 vCPUs (AMD EPYC).", "Our DFT code, r²SCAN single point with band energies, 3 runs (20 atoms, 20 k-points): from 5 s (bands at 22 k-points) to 7 s (bands at 44 k-points) on 16 vCPUs (AMD EPYC), summing to 19 s.", "Our DFT code, r²SCAN single point with band energies, 3 runs (20 atoms): from 9 s (20 k-points, bands at 10 k-points) to 18 s (48 k-points, bands at 4 k-points) on 4 vCPUs (AMD EPYC), summing to 36 s.", "Our DFT code, HSE06 single point with band energies (20 atoms, 24 k-points, bands at 5 k-points): 73 s on 32 vCPUs (AMD EPYC).", "Our DFT code, r²SCAN DFPT Γ-point phonons, permittivity and Born charges with their ground state (20 atoms, 32 k-points, 108-point k-mesh for the density and further k-points of its own for the field's response): 1.8 min on 16 vCPUs (AMD EPYC).", "pydefect, finite-size charge corrections, 16 runs: 2 to 4 s each on 4 vCPUs, summing to 36 s.", "Its runs, timed or not, include those on the perfect crystal, and the semilocal search for the defect's structures."]}}